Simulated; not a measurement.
{"what": "the N 1s and Ga 2p XPS lines at a defect", "defect": "a dangling bond on N, backed by three Ga", "place": "1.0 Å into the GaN from interface 2, the N face, (000-1), of GaN under Si₃N₄", "stack": "Si₃N₄ on the polar faces of GaN", "series": ["XPS lines: the dangling bonds of one stack, in a stack of Si₃N₄ on the polar faces of GaN", "XPS lines: the dangling bond left at site 162 in a stack of Si₃N₄ on the polar faces of Al₀.₂₅Ga₀.₇₅N, and in stacks of the same bonding, by the channel's share of Al"], "model": "The clean cell has 292 atoms and is 11.5 × 11.5 Å in the plane. It repeats 12 Å of GaN and 11 Å of amorphous Si₃N₄, with no vacuum. In the plane the GaN has r²SCAN's lattice constant (a = 3.184 Å). The film is one small network of about 3.0 g/cm³, which stands in for the glass. 10% of its atoms are H, which its band edges and permittivity leave out. Interface 1 has 13 Ga–N bonds to the film. Interface 2 has seven N–Si bonds to the film, with three threefold N atoms left unbonded to it. Both faces' bonding was chosen by counting electrons, to fill every bond and to offset the crystal's polarisation. In r²SCAN the highest filled level, which lies mostly on N in the film, is 0.4 eV over the channel's valence edge. The cell has one twofold N atom, five fourfold N atoms and one fivefold Si atom. The cell is one of 48 networks that were annealed by switching bonds under a model of springs, with 21 H atoms on chosen sorts of site. The learned potential PET-MAD relaxed the lowest, and r²SCAN chose among eight for a low energy, a clean gap, a small field in the channel and a usual density. The cell was aged until 47 anneals and pushes with PET-MAD proposed nothing that r²SCAN put 0.01 eV lower. r²SCAN then relaxed its atoms and its period. A real interface has many local structures, and this is only one.", "method": "XPS binding energies by ΔSCF in VASP 6.6.1, with plane waves to 420 eV and PAW potentials, in the screened hybrid HSE06, the meta-GGA r²SCAN and the GGA PBEsol, each self-consistent. A binding energy is the total energy with one core electron taken from one atom, less the ground state's, with the atoms held. The valence electrons relax about the hole. The hole is spherical and has no spin, and the other core electrons are frozen, so there are no multiplets, spin–orbit splittings, satellites or widths. The structures were relaxed beforehand in our DFT code's HSE06. The runs have the one k-point (¼, ¼, ¼). The electron leaves the cell, and the hole's periodic images are removed by this study's own solution of Komsa and Pasquarello's model, with the layers' calculated optical permittivities. That leaves a lone hole at its nearest interface, with the thick layer on each side going on for ever, and with any layer of under 8.5 Å between them as it is. No layer has free carriers. The defect has the lowest form that a search found near its site, from starts that were built by rule or proposed by learned potentials. It's named as it was built, and its bonds show what it became. Only a few of the added and near atoms have a hole. Most near ones were picked for a bond to an added atom or for the largest change of their potential in our DFT code, so they aren't typical. Each charge has the spin that a search for lower electronic states found in our DFT code, and keeps it with the hole. Of the charges that stayed at the defect, those given are up to three that HSE06 has lowest as the Fermi level crosses the gap of GaN, with the one at its top, and the neutral one of a bare O vacancy. None under −4 was tried, and those over +4 only for some impurities and added protons. The defect's own images are removed by that model too, with static permittivities, and its cell is lined up with the clean stack at the far atoms. The PAW files are Ga_d, H, N and Si_GW. VASP's warning from BRMIX comes once, as a charged cell's run starts from neutral atoms' densities, and is harmless there. Where mixing didn't settle, a run went on by direct minimisation, and any error from FEXCP is that first try's.", "known_errors": "Against measurements, this study's HSE06 values (r²SCAN's at metals) were off on average by 0.32 eV (28.4%) in 55 shifts of atoms at interfaces or defects (with the right sign in 50 of the 51 of 0.3 eV or more), 0.33 eV (12.1%) in 16 shifts between layers (with the right sign in 16 of the 16 of 0.3 eV or more) and 0.42 eV (42% of a typical shift of 1 eV) in 38 lines counted from another element's or from a metal's Fermi level. Our marks are 25% with nine right signs in ten for each of the first two groups, and 0.5 eV for the third. By those, the first misses. Without GeO₂'s values, whose miss led us to change Ge's PAW file, the first group was 0.29 eV (26.6%) off, and the first misses. 49 more measured values have no calculated one. A measured peak's assignment to a bonding is itself often inferred, and some were measured on another shell, as Ga's and Ge's 3d. Of the shifts in the first two groups, Ga's 6 were 0.39 eV (55%) off, too small. As a test of the frozen core, HSE06's shifts between gas molecules were set against all-electron ΔSCF in PySCF: N 1s was, on average over 5 shifts, 0.07 eV (2%) off; Ga 2p was, on average over 2 shifts, 0.08 eV (5%) too large. In r²SCAN, a cell of twice the area moved six shifts in three clean stacks by up to 0.04 eV (4% of a shift of 1 eV), and a 4 × 4 mesh of k-points by up to 0.01. A shift between two layers includes this model's interface dipole. Its error can only be judged from the band offsets, which have the functional's own error too. In our DFT code's HSE06 its barrier for holes from amorphous Si₃N₄ into GaN, at its (0001) face, is 0.10 eV (23%) over the median of 4 laboratories' measurements, which span 1.6 eV. In our DFT code's HSE06 its barrier for holes from GaN into amorphous Si₃N₄, at its (000-1) face, is 0.51 eV (11% of the latter layer's calculated gap) under the median of 2 laboratories' measurements. Over this study's defects the size checks average 0.02, 0.03 and 0.07 eV at charges 0, ±1 and ±2 (about 9, 3 and 6% of the initial-state changes), though far-reaching forms have none. At ±3 and ±4, where few have one, the correction for the defect's images averages 0.4 eV (25%). No higher charge has one, so those are the least sure. ", "notes": ["An unpaired electron splits the lines of the atoms that it lies on, and the values are of the mean.", "No value is given where it wasn't run, as r²SCAN's hole had drawn electrons into an empty level. That is so in HSE06 for N15 in charge 0.", "No value is given where the hole pulls an empty level under the filled ones, and draws electrons into it, which sudden photoemission need not do. That is so in r²SCAN and PBEsol for N15 in charge 0 and Ga29 in charge 0."], "conventions": "A shift is positive where the binding energy is higher, and counts from a layer's mean line in the clean stack: N 1s and Ga 2p from that of the GaN. A mean line is that of the layer's regular inner atoms, with their mean initial state and the mean screening of up to three of them. A shift's initial-state part is that of the core's Kohn–Sham level in the ground state, and its final-state part is the rest, which comes from how the hole is screened. Each binding energy is calculated as a difference from the same line in a gas, and put on an absolute scale by the measured N 1s at 405.56 eV in NH₃ (as given in Huang, J. Chem. Theory Comput., 20, 7990, 2024). A shift uses no measured value. The valence edge of GaN is its bulk's, at the layer's middle in the clean stack, in each functional's own bands, and a crystal's includes spin–orbit coupling. Its distance from this cell's last filled level is our DFT code's, with r²SCAN's for PBEsol. A measurement from the Fermi level is higher by that level's height over the edge. An IAO charge is an atom's charge in our DFT code's intrinsic atomic orbitals, in HSE06, without the hole. Atoms keep their numbers in the clean stack. A depth counts from the plane that divides two layers, which an interface's own atoms can lie on either side of. Interface 1 is the Ga face, (0001), of GaN under Si₃N₄. Interface 2 is the N face, (000-1), of GaN under Si₃N₄. Added atoms follow the last. A change is an atom's binding energy with the defect, less its own in the clean stack. Places in Å count from the defect's centre, with z across the layers. A size check is what a cell of twice the area, relaxed again, would add to a line's initial-state part, going by the potential at that atom in our DFT code's HSE06. The values don't include it.", "mean_lines_of_the_clean_stack": [{"line": "Ga 2p", "layer": "GaN", "inner_atoms": 45, "of_which_a_hole_counts_in_the_mean": 1, "shift_eV": "the zero", "Ga 2p binding energy from the valence edge of GaN, less that of gaseous GaCl₃ from the vacuum, eV": {"HSE06": -11.12, "r²SCAN": -10.55, "PBEsol": -10.24}, "standard_deviation_of_their_initial_state_shifts_in_PBEsol_eV": 0.06, "slope_of_the_layer's_initial_state_shifts_along_z_in_PBEsol_eV_per_nm": -0.04, "part of the line that is screening by the other layers, in the continuum model, eV": 0.02}, {"line": "N 1s", "layer": "GaN", "inner_atoms": 45, "of_which_a_hole_counts_in_the_mean": 1, "shift_eV": "the zero", "N 1s binding energy from the valence edge of GaN, eV": {"HSE06": 395.25, "r²SCAN": 395.7, "PBEsol": 396.15}, "standard_deviation_of_their_initial_state_shifts_in_PBEsol_eV": 0.08, "slope_of_the_layer's_initial_state_shifts_along_z_in_PBEsol_eV_per_nm": -0.04, "part of the line that is screening by the other layers, in the continuum model, eV": 0.02}, {"line": "N 1s", "layer": "amorphous Si₃N₄", "inner_atoms": 38, "of_which_a_hole_counts_in_the_mean": 3, "shift_eV": {"HSE06": 0.13, "r²SCAN": 0.16, "PBEsol": 0.1}, "N 1s binding energy from the valence edge of GaN, eV": {"HSE06": 395.39, "r²SCAN": 395.87, "PBEsol": 396.26}, "standard_deviation_of_their_initial_state_shifts_in_PBEsol_eV": 0.32, "slope_of_the_layer's_initial_state_shifts_along_z_in_PBEsol_eV_per_nm": 0.22, "part of the line that is screening by the other layers, in the continuum model, eV": -0.03}], "the_same_atoms_in_the_clean_stack": [{"atom": "N15", "place": "0.8 Å into the GaN from interface 2", "bonds_angstrom": {"H162": 1.021, "Ga29": 1.924, "Ga30": 1.943, "Ga22": 1.958}, "iao_charge": -0.83, "N 1s shift, eV": {"HSE06": 0.98, "r²SCAN": 0.99, "PBEsol": 0.88}, "parts_of_PBEsol's_shift_eV": {"initial_state": 0.34, "final_state": 0.54}}, {"atom": "Ga29", "place": "1.4 Å into the GaN from interface 2", "bonds_angstrom": {"N15": 1.924, "N13": 1.938, "N44": 1.963, "N3": 2.003}, "iao_charge": 0.89, "Ga 2p shift, eV": {"HSE06": 0.6, "r²SCAN": 0.58, "PBEsol": 0.55}, "parts_of_PBEsol's_shift_eV": {"initial_state": 0.45, "final_state": 0.1}}], "with_the_defect": [{"charge": "0", "net_spin_moment_mu_B": 1, "hirshfeld_spins_in_dft's_HSE06": {"N15": 0.75}, "Fermi levels at which our DFT code's HSE06 has it lowest of the charges that stayed at the defect, in eV over the valence edge of GaN where that layer comes nearest, in a gap of 3.21 eV": [0.0, 1.32], "place": "1.0 Å into the GaN from interface 2", "atoms_with_a_hole": [{"atom": "N15", "which": "0.0 Å from the defect's centre", "place": "1.0 Å into the GaN from interface 2", "bonds_angstrom": {"Ga29": 1.905, "Ga30": 1.919, "Ga22": 1.936}, "bond_angles_degrees": [114, 116, 119], "iao_charge": -0.59, "size_check_eV": 0.0}, {"atom": "Ga29", "which": "1.9 Å from the defect's centre", "place": "1.3 Å into the GaN from interface 2", "bonds_angstrom": {"N15": 1.905, "N13": 1.93, "N44": 1.979, "N3": 1.99}, "iao_charge": 0.88, "Ga 2p shift, eV": {"HSE06": 0.5}, "change_eV": {"HSE06": -0.1}, "size_check_eV": 0.0}], "near_atoms_angstrom": {"N15": [0.0, 0.0, 0.0], "Ga29": [-0.41, -1.82, 0.35], "Ga30": [-1.33, 1.35, 0.31], "Ga22": [1.81, 0.55, 0.42], "N45": [-1.33, 1.3, 2.31], "N44": [-0.44, -1.8, 2.33], "Ga60": [-0.01, 0.01, 2.98], "N37": [1.76, 0.49, 2.4], "N1": [2.19, 2.27, -0.12], "N3": [0.97, -3.01, -0.45], "N13": [-2.24, -2.29, -0.06], "N6": [3.11, -0.78, -0.15], "N9": [-0.82, 3.07, -0.54], "N14": [-3.14, 0.76, 0.02], "H174": [-2.3, -2.12, -1.07], "N173": [-2.07, -0.69, -2.58], "H164": [3.16, -0.78, -1.17]}, "PBEsol's initial-state changes of the near atoms' lines, with no hole, eV": {"N15 1s": -0.06, "Ga29 2p": -0.19, "Ga30 2p": -0.18, "Ga22 2p": -0.16, "N45 1s": -0.07, "N44 1s": -0.07, "Ga60 2p": -0.07, "N37 1s": -0.03, "N1 1s": 0.01, "N3 1s": -0.05, "N13 1s": -0.05, "N6 1s": -0.05, "N9 1s": -0.04, "N14 1s": -0.04, "N173 1s": 0.21}}, {"charge": "−1", "net_spin_moment_mu_B": 0, "Fermi levels at which our DFT code's HSE06 has it lowest of the charges that stayed at the defect, in eV over the valence edge of GaN where that layer comes nearest, in a gap of 3.21 eV": [1.33, 3.21], "place": "0.8 Å into the GaN from interface 2", "atoms_with_a_hole": [{"atom": "N15", "which": "0.0 Å from the defect's centre", "place": "0.8 Å into the GaN from interface 2", "bonds_angstrom": {"Ga29": 1.838, "Ga30": 1.85, "Ga22": 1.86}, "bond_angles_degrees": [111, 113, 115], "iao_charge": -0.93, "N 1s shift, eV": {"HSE06": -1.69, "r²SCAN": -1.61, "PBEsol": -1.54}, "parts_of_PBEsol's_shift_eV": {"initial_state": -1.62, "final_state": 0.08}, "change_eV": {"HSE06": -2.67, "r²SCAN": -2.6, "PBEsol": -2.43}, "parts_of_PBEsol's_change_eV": {"initial_state": -1.97, "final_state": -0.46}, "size_check_eV": -0.01}, {"atom": "Ga29", "which": "1.8 Å from the defect's centre", "place": "1.3 Å into the GaN from interface 2", "bonds_angstrom": {"N15": 1.838, "N13": 1.959, "N44": 2.021, "N3": 2.033}, "iao_charge": 0.86, "Ga 2p shift, eV": {"HSE06": -0.42, "r²SCAN": -0.42, "PBEsol": -0.39}, "parts_of_PBEsol's_shift_eV": {"initial_state": -0.45, "final_state": 0.06}, "change_eV": {"HSE06": -1.02, "r²SCAN": -0.99, "PBEsol": -0.93}, "parts_of_PBEsol's_change_eV": {"initial_state": -0.9, "final_state": -0.03}, "size_check_eV": -0.02}], "near_atoms_angstrom": {"N15": [0.0, 0.0, 0.0], "Ga29": [-0.42, -1.72, 0.5], "Ga30": [-1.28, 1.26, 0.45], "Ga22": [1.7, 0.53, 0.55], "Ga60": [-0.04, 0.01, 3.11], "N45": [-1.36, 1.31, 2.5], "N44": [-0.47, -1.81, 2.51], "N1": [2.16, 2.27, 0.07], "N37": [1.74, 0.49, 2.58], "N3": [0.94, -3.02, -0.28], "N6": [3.08, -0.78, 0.03], "N9": [-0.85, 3.07, -0.37], "N13": [-2.26, -2.28, 0.12], "N14": [-3.14, 0.76, 0.2], "H174": [-2.32, -2.1, -0.89], "N173": [-2.19, -0.74, -2.44], "H164": [3.13, -0.78, -0.99]}, "PBEsol's initial-state changes of the near atoms' lines, with no hole, eV": {"N15 1s": -1.97, "Ga29 2p": -0.9, "Ga30 2p": -0.87, "Ga22 2p": -0.89, "Ga60 2p": -0.49, "N45 1s": -0.57, "N44 1s": -0.56, "N1 1s": -0.47, "N37 1s": -0.58, "N3 1s": -0.44, "N6 1s": -0.46, "N9 1s": -0.43, "N13 1s": -0.46, "N14 1s": -0.4, "N173 1s": -0.52}}], "agreement_of_the_functionals_on_the_changes": {"margin": 0.1, "all methods": {"on_each_atom's_sign": {"agree": 2, "disagree": 0}, "on_each_pair's_order": {"agree": 1, "disagree": 0}}, "r²SCAN against HSE06": {"on_each_atom's_sign": {"agree": 2, "disagree": 0}, "on_each_pair's_order": {"agree": 1, "disagree": 0}, "mean_difference": 0.05, "mean_absolute_difference_as_percent_of_the_mean_size": 2.7, "mean_absolute_difference_in_changes_between_atoms_as_percent_of_their_mean_size": 2.4}, "PBEsol against HSE06": {"on_each_atom's_sign": {"agree": 2, "disagree": 0}, "on_each_pair's_order": {"agree": 1, "disagree": 0}, "mean_difference": 0.165, "mean_absolute_difference_as_percent_of_the_mean_size": 8.9, "mean_absolute_difference_in_changes_between_atoms_as_percent_of_their_mean_size": 9.1}}, "median minutes for one hole on 32 CPUs, with each functional starting from the last one's orbitals": {"PBEsol": 4.9, "r²SCAN": 5.4, "HSE06": 47.2}, "run_times": ["single points of the ground state in VASP, in PBEsol, then r²SCAN, then HSE06, 3 runs (291 to 292 atoms): 5,840 to 13,856 s each on 32 vCPUs (AMD EPYC, Intel Xeon).", "single points with a core hole in VASP, in PBEsol, then r²SCAN, then HSE06, 10 runs (291 to 292 atoms): 1,924 to 7,778 s each on 32 vCPUs (AMD EPYC, Intel Xeon).", "single points with a core hole in VASP, in PBEsol, then r²SCAN (291 atoms): 2,384 s on 32 vCPUs (Intel Xeon)."]}